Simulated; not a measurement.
{"formula": "CsReOF6", "space_group": "P2_1/c", "property": "electric field gradients and quadrupole couplings", "method": {"name": "r²SCAN", "program": "dft", "known_error": "In our tests on 74 crystals, 83 quadrupole couplings of various elements lay typically 10% from the measured ones, and within 25% four times in five, though small ones can be far off."}, "notes": ["The gradients are for atoms at rest. Vzz is the tensor's principal value of largest size. A coupling is the size of eQVzz/h, for the isotope's tabulated quadrupole moment Q (Stone, IAEA, INDC(NDS)-0833, 2021). A site's number counts its element's sites in the structure's order. The gradients are calculated with harder PAW data than usual, which can change the gradients at elements other than Re by about a tenth.", "Spin–orbit coupling is left out, which can move the gradients at and beside Re. In our tests it moved some heavy elements' by next to nothing, and Bi's in Bi₂Se₃ by over half.", "The remaining notes are on the crystal's structure and ground state.", "The gap of a halide in r²SCAN is typically 25 to 35% too narrow, by our tests.", "With spin–orbit coupling a gap in r²SCAN is usually too narrow, so it needn't be nearer the real one than the gap without."], "caution": "The crystal's structure or ground state is in some doubt; see the notes after the results.", "values": {"sites": {"Cs": {"Vzz_1e21_V_per_m2": 3.7, "asymmetry": 0.54, "isotope": "133Cs", "quadrupole_coupling_size_MHz": 0.307, "highest_NQR_line_MHz": 0.064}, "Re": {"Vzz_1e21_V_per_m2": -31.7, "asymmetry": 0.03, "Vzz_axis": "towards a neighbouring O", "isotope": "187Re", "quadrupole_coupling_size_MHz": 1485, "highest_NQR_line_MHz": 445}, "O": {"Vzz_1e21_V_per_m2": -6.86, "asymmetry": 0.03, "isotope": "17O", "quadrupole_coupling_size_MHz": 4.25, "highest_NQR_line_MHz": 1.27}, "F1": {"Vzz_1e21_V_per_m2": 17.7, "asymmetry": 0.37}, "F2": {"Vzz_1e21_V_per_m2": 5.83, "asymmetry": 0.17}, "F3": {"Vzz_1e21_V_per_m2": 17.3, "asymmetry": 0.42}, "F4": {"Vzz_1e21_V_per_m2": 17.7, "asymmetry": 0.39}, "F5": {"Vzz_1e21_V_per_m2": 17.6, "asymmetry": 0.42}, "F6": {"Vzz_1e21_V_per_m2": 17.7, "asymmetry": 0.4}}}, "structure": {"cell": {"a": 8, "b": 7.17, "c": 10.706, "beta": 92.62}, "sites": [["Cs", "4e", 0.2134, 0.2325, 0.496], ["Re", "4e", 0.2809, 0.7069, 0.7464], ["O", "4e", 0.4195, 0.7335, 0.6349], ["F", "4e", 0.1095, 0.6123, 0.6328], ["F", "4e", 0.1239, 0.6673, 0.8754], ["F", "4e", 0.1435, 0.5901, 0.1915], ["F", "4e", 0.2949, 0.0606, 0.2437], ["F", "4e", 0.3502, 0.579, 0.3393], ["F", "4e", 0.4456, 0.6299, 0.87]], "relaxed_in": "r²SCAN", "starting_structure": "a calculated one from the Materials Project"}, "ground_state": {"method": "r²SCAN", "program": "dft", "energy_above_hull_meV_per_atom": 0, "magnetic_order": "none"}, "notes_on_the_results": {"notes": ["Among the atoms of Re, Vzz lies along 2 different directions.", "By Löwdin's projections, Re's d orbitals hold 4.19 electrons, and dxy + dx²−y² − (dxz + dyz)/2 − dz² is −0.22, with z along the axis of Vzz. These counts move charge from anions to cations, so they compare only between sites with like neighbours, and to about 0.03 electron. A positive imbalance makes Vzz more positive, but uneven p orbitals, which aren't counted, often outweigh it.", "The remaining notes are on the crystal's structure and ground state.", "The crystal's relaxation moved far from the starting structure.", "The ground state's band edges weren't searched for again with spin–orbit coupling, so its gap with that may be too wide."]}, "run_times": {"this_property": ["r²SCAN single point with electric field gradients (36 atoms, 72 k-points, 800 eV cutoff): 82 s on 16 vCPUs (AMD EPYC).", "r²SCAN single point (36 atoms, 72 k-points): 29 s on 16 vCPUs (AMD EPYC).", "Together these used 30 vCPU-minutes."]}}